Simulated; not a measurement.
{"formula": "BaMgAs2", "space_group": "Fmm2", "property": "band gap", "method": {"name": "HSE06, without phonons or spin–orbit coupling", "program": "dft", "known_error": "In our tests HSE06 closed several narrow gaps, of up to 0.3 eV, and an optical one of 0.75 eV. A zero can also be false where the real crystal has a lower symmetry."}, "caution": "The crystal's structure or ground state is in some doubt; see the notes after the results.", "values": {"band_gap_eV": 0.0}, "structure": {"cell": {"a": 6.14, "b": 23.545, "c": 5.978}, "sites": [["Ba", "8c", 0, 0.1093, 0], ["Mg", "8b", 0.25, 0.25, 0.2486], ["As", "8c", 0, 0.1831, 0.4985], ["As", "8d", 0.2015, 0, 0.2871]], "relaxed_in": "r²SCAN+rVV10", "starting_structure": "a calculated one from the Alexandria database"}, "ground_state": {"method": "r²SCAN+rVV10", "program": "dft", "energy_above_hull_meV_per_atom": 43, "band_gap_eV": 0.0, "magnetic_order": "none"}, "notes_on_the_results": {"notes": ["The bands touch, cross or nearly do, so any gap is under 0.05 eV.", "The band edges aren't followed once the gap has closed, so how far the bands overlap or have crossed is unknown.", "The remaining notes are on the crystal's structure and ground state.", "The ground state's bands, in r²SCAN+rVV10, touch or overlap only slightly, and that functional can close a real gap."]}, "run_times": {"this_property": ["HSE06 single point with band energies (8 atoms, 135 k-points, bands at 5 k-points): 64 s on 16 vCPUs (AMD EPYC)."]}}